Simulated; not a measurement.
{"formula": "Mg5Ir4Sn", "space_group": "C2/m", "property": "optical response and colour of a metal", "method": {"name": "r²SCAN", "program": "dft", "known_error": "In our tests on 21 metals, its reflectance near 633 nm missed the measured one by 4 percentage points in the median, but by 19 to 28 in copper, TiN and AuAl₂, and in an earlier test by 38 in VN."}, "notes": ["The spectrum is that of independent particles, without local fields or spin–orbit coupling. The free electrons' damping isn't calculated, but taken as 0.1 eV. The transitions between bands are smeared by 0.1 eV, and their lifetimes, which would smooth peaks and dips, are left out.", "A reflectance is a flat surface's at normal incidence, and the colour is that of its mirror reflection in daylight. They and ε are means over polarisations. The film is free-standing and has that mean ε, and the sunlight is AM1.5G. The sphere is far smaller than the wavelength, and a value for a range is a mean over photon energy.", "The lowest plasmon is taken as the first energy at which ε₁ rises through zero with an ε₂ under 2, or under 5 if that zero is sharp. The strongest peak of energy loss can lie far higher. Over 8 eV ε₁ often grazes zero, so the plasmon can be many eV wide, and another zero could have counted. Its energy hasn't been tested against measurement."], "structure": {"cell": {"a": 13.757, "b": 4.411, "c": 5.503, "beta": 108.2}, "sites": [["Mg", "2a", 0, 0, 0], ["Mg", "4i", 0.2099, 0, 0.3087], ["Mg", "4i", 0.3887, 0, 0.1027], ["Ir", "4i", 0.1975, 0, 0.7936], ["Ir", "4i", 0.4066, 0, 0.6197], ["Sn", "2c", 0, 0, 0.5]], "relaxed_in": "r²SCAN", "starting_structure": "a calculated one from the Alexandria database"}, "values": {"unscreened_plasma_energy_of_free_electrons_eV": 4.16, "least_unscreened_plasma_energy_over_polarisations_eV": 3.71, "polarisation_of_plasmon_and_onset": "in the direction in which the crystal conducts best", "lowest_plasmon_eV": 18.11, "interband_onset_eV": null, "reflectance_percent": {"450 nm": 49, "550 nm": 55, "633 nm": 61, "650 nm": 62}, "permittivity_at_633_nm": {"ε1": -7.4, "ε2": 17}, "interband_ε2": {"0.5 eV": 64, "0.75 eV": 59, "1 eV": 43, "1.25 eV": 31, "1.5 eV": 25, "2 eV": 16, "3 eV": 9.8, "5 eV": 7.8}, "plasmonic_quality_−ε1/ε2_at_633_nm": 0.44, "colour_CIELAB": {"L*": 80, "a*": 2, "b*": 7, "C*": 7}, "sunlight_absorbed_by_an_opaque_piece_percent": 38, "daylight_through_a_10_nm_film_percent": 30, "width_of_hyperbolic_range_eV": 0.0, "absorption_of_a_small_sphere_in_water_um2_per_um3": {"400 to 700 nm": 21, "700 to 1350 nm": 4.8}, "mean_interband_ε2_from_800_to_2500_nm": 44}, "ground_state": {"method": "r²SCAN", "program": "dft", "energy_above_hull_meV_per_atom": 87, "magnetic_order": "none"}, "notes_on_the_results": {"notes": ["The free electrons' plasma energy is 4.16 eV (4.4 at 3° from a, 4.4 along b and 3.7 nearly perpendicular to the ab plane). The plasmon is given for light polarised in the direction in which the crystal conducts best. That polarisation's ε₁ first rises through zero at 3.89 eV, but with an ε₂ of 8.5 that is too damped to count as a plasmon. The lowest zero that is sharp, or has little loss, is the plasmon at 18.11 eV.", "For light polarised in the direction in which the crystal conducts best, the ε₂ of the transitions between bands is already over 1 at 0.3 eV, the lowest energy that is looked at, so no onset is given. A clear window, in which it stays under 1 just above the plasmon, is looked for only where the plasmon lies under 5 eV.", "At 633 nm, depending on the polarisation, the reflectance runs from 57 to 64%, a contrast of 7 points.", "The absorption of a small sphere of it in water has no strong, clear peak between 0.5 and 5 eV, but rises to 57 μm² per μm³ by 5 eV. The sphere's plasmon needs ε₁ near −3.5 and a small ε₂.", "From 3.34 eV to 4.54 eV, ε₁ is negative for one polarisation and positive for another, and that is the widest of several such stretches. But to count as hyperbolic it has to be larger in size than ε₂ in both, and no such range is 0.05 eV wide. Within that stretch it comes nearest at 3.54 eV, where ε is −1.4 + 8.5i at 5° from a and 1.2 + 7.5i nearly perpendicular to the ab plane."]}, "run_times": {"this_property": ["r²SCAN single point with independent-particle optics (10 atoms, 384 k-points, 135 bands, k·p interpolation between the k-points): 54 s on 16 vCPUs (AMD EPYC)."]}}